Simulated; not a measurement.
{"formula": "CsLaSnSe3", "space_group": "P2_1/m", "property": "electric field gradients and quadrupole couplings", "method": {"name": "r²SCAN+rVV10", "program": "dft", "known_error": "In our tests on 74 crystals, 83 quadrupole couplings of various elements lay typically 10% from the measured ones, and within 25% four times in five, though small ones can be far off."}, "notes": ["The gradients are for atoms at rest. Vzz is the tensor's principal value of largest size. A coupling is the size of eQVzz/h, for the isotope's tabulated quadrupole moment Q (Stone, IAEA, INDC(NDS)-0833, 2021). A site's number counts its element's sites in the structure's order.", "Spin–orbit coupling is left out, which can move the gradients at and beside Sn. In our tests it moved some heavy elements' by next to nothing, and Bi's in Bi₂Se₃ by over half.", "The remaining notes are on the crystal's structure and ground state.", "The gap in r²SCAN+rVV10 is typically 20 to 30% too narrow, by our tests."], "caution": "Some of these results are doubtful; see the notes after them.", "values": {"sites": {"Cs": {"Vzz_1e21_V_per_m2": -6.18, "asymmetry": 0.33, "isotope": "133Cs", "quadrupole_coupling_size_MHz": 0.513, "highest_NQR_line_MHz": 0.109}, "La": {"Vzz_1e21_V_per_m2": 4.28, "asymmetry": 0.39, "Vzz_axis": "at 51° to its shortest bond (to Se)", "isotope": "139La", "quadrupole_coupling_size_MHz": 21.3, "highest_NQR_line_MHz": 4.5}, "Sn": {"Vzz_1e21_V_per_m2": -11.8, "asymmetry": 0.12}, "Se1": {"Vzz_1e21_V_per_m2": 24.0, "asymmetry": 0.08}, "Se2": {"Vzz_1e21_V_per_m2": 1.96, "asymmetry": 0.13}, "Se3": {"Vzz_1e21_V_per_m2": -18.6, "asymmetry": 0.89}}}, "structure": {"cell": {"a": 9.209, "b": 4.307, "c": 11.753, "beta": 108.18}, "sites": [["Cs", "2e", 0.2417, 0.25, 0.2779], ["La", "2e", 0.648, 0.25, 0.1524], ["Sn", "2e", 0.134, 0.25, 0.5606], ["Se", "2e", 0.1058, 0.25, 0.7768], ["Se", "2e", 0.5863, 0.25, 0.8899], ["Se", "2e", 0.6663, 0.25, 0.4169]], "relaxed_in": "r²SCAN+rVV10", "starting_structure": "a calculated one from the Alexandria database"}, "ground_state": {"method": "r²SCAN+rVV10", "program": "dft", "energy_above_hull_meV_per_atom": 28, "magnetic_order": "none"}, "notes_on_the_results": {"notes": ["Where the asymmetry is near 1, Vzz's sign and axis say little."]}, "run_times": {"this_property": ["r²SCAN+rVV10 single point with electric field gradients (12 atoms, 96 k-points): 19 s on 16 vCPUs (Intel Xeon)."]}}